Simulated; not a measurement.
{"formula": "InAlP2", "space_group": "I-42d", "property": "relaxed structure and ground state", "method": {"name": "r²SCAN0", "program": "dft", "in_general": "The crystal is relaxed with density functional theory in a plane-wave PAW code, using r²SCAN0, a hybrid of r²SCAN with a quarter of exact exchange, with spin. DFT starts from a learned potential's guess (PET-MAD or PET-OMat) where that lies near the starting structure, and from the starting structure too where the guess goes far. A few collinear magnetic orders are tried wherever a moment survives, and the relaxation keeps the starting symmetry unless such an order lowers it. All this is at 0 K, for perfectly ordered crystals, without zero-point energy, spin–orbit coupling, a Hubbard U or long-range dispersion forces. Here r²SCAN relaxes each crystal first and searches its magnetic orders. r²SCAN0 then relaxes it again on a coarser k-mesh, and its energy is corrected to the usual mesh by the change that r²SCAN shows between the two. In HSE06, where we tested it, that leaves an error of about 2 meV per atom in an insulator, and up to 20 in a metal. Where both functionals give a crystal no moments and a gap of over 0.15 eV, and r²SCAN shows that the coarser mesh displaces its structure, that is corrected in the same way.", "caveats": ["r²SCAN0 is meant for wide gaps. In our tests, those that it put under 5 eV were 0.8 eV too wide on average.", "The real crystal is zinc blende with In and Al at random. This is an ordered model of it, of the chalcopyrite type."]}, "values": {"volume_Å3_per_atom": 22.62, "density_g_per_cm3": 3.74, "formation_energy_eV_per_atom": -0.622, "band_gap_eV": 3.15, "least_direct_gap_eV": 3.15, "magnetic_order": "none"}, "structure": {"cell": {"a": 5.665, "c": 11.279}, "sites": [["In", "4a", 0, 0, 0], ["Al", "4b", 0, 0, 0.5], ["P", "8d", 0.2762, 0.25, 0.125]], "relaxed_in": "r²SCAN0", "starting_structure": "a calculated one from the Alexandria database", "before_relaxation": {"space_group": "I-42d", "cell": {"a": 5.725, "c": 11.394}, "sites": [["In", "4a", 0, 0, 0], ["Al", "4b", 0, 0, 0.5], ["P", "8d", 0.2781, 0.25, 0.125]]}}, "notes_on_the_results": {"notes": ["Relaxed InAlP₂: space group I-42d, 8 atoms in the primitive cell, 22.62 Å³ per atom, 3.74 g/cm³", "Neighbours: In has 4 P at 2.54 Å [InP₄ tetrahedron]. Al has 4 P at 2.37 Å [AlP₄ tetrahedron]. P has 2 Al at 2.37 Å and 2 In at 2.54 Å. The shortest In–In distance is 4.00 Å, In–Al 4.00 Å and Al–Al 4.00 Å.", "Formation energy: −0.622 eV per atom, from tetragonal In (space group I4/mmm), fcc Al (space group Fm-3m) and black P (space group Cmce; measured enthalpies usually start from red P or else from white P, which lies higher).", "Magnetism: no moments.", "r²SCAN had relaxed the crystal to 22.92 Å³ per atom.", "Band gap (r²SCAN0): 3.15 eV, direct, at Γ. On this structure r²SCAN's gap is 1.97 eV, and direct. r²SCAN0 is meant for wide gaps. In our tests, those that it put under 5 eV were 0.8 eV too wide on average."]}, "run_times": {"this_calculation": ["The learned potential PET-MAD, first guess at the structure, which DFT may not use (8 atoms): 18 s on 4 vCPUs (Intel Xeon).", "r²SCAN single point, 4 runs (8 atoms): from 5 s (32 k-points) to 8 s (75 k-points, spin-polarised) on 4 vCPUs (AMD EPYC), summing to 26 s.", "r²SCAN relaxation (8 atoms, 75 k-points, 4 steps): 9 s on 4 vCPUs (AMD EPYC).", "r²SCAN0 relaxation (8 atoms, 32 k-points, 5 steps): 35 s on 16 vCPUs (Intel Xeon).", "r²SCAN single point with band energies, 2 runs (8 atoms, 75 k-points): 4 s (bands at 11 k-points) and 9 s (bands at 38 k-points) on 4 vCPUs (AMD EPYC).", "r²SCAN0 single point with band energies (8 atoms, 75 k-points, bands at 3 k-points): 32 s on 16 vCPUs (Intel Xeon).", "Together these used 22 vCPU-minutes."]}}